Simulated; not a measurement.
{"formula": "Ta5W", "space_group": "C2/m", "property": "Bader charges", "method": {"name": "r²SCAN, with Bader's analysis of the density", "program": "our DFT code", "known_error": "In our tests on over 100 crystals, our DFT code's and VASP's mean charges of an element differed by 0.01 e in the median, and by about 0.3 e at most, in perchlorates, where our DFT code's match a calculation with all the electrons."}, "notes": ["Sites are numbered by element in the order of the structure's list, and are given only where an element's atoms differ by 0.05 e or more.", "A Bader charge is not an oxidation state: in a salt it's usually smaller, and in an alloy it also counts how the atoms share the space.", "Our own script averages the atoms' charges, and gives any maximum of the density on a bond between two like atoms of a non-metal or metalloid to those atoms.", "Electrons between the atoms, as in an electride, count as an atom's unless the density has a maximum there.", "The values leave out spin–orbit coupling."], "structure": {"cell": {"a": 10.4, "b": 3.258, "c": 6.586, "beta": 108.39}, "sites": [["Ta", "2a", 0, 0, 0], ["Ta", "4i", 0.3353, 0, 0.1734], ["Ta", "4i", 0.3394, 0, 0.6632], ["W", "2c", 0, 0, 0.5]], "relaxed_in": "r²SCAN", "starting_structure": "a calculated one from the Alexandria database"}, "values": {"mean_charges_e": {"Ta": 0.17, "W": -0.86}, "charges_of_unlike_sites_e": {"Ta1": 0.04, "Ta2": 0.19, "Ta3": 0.22}, "mean_basin_volumes_Å3": {"Ta": 17.2, "W": 19.8}}, "ground_state": {"method": "r²SCAN", "program": "our DFT code", "energy_above_hull_meV_per_atom": 11, "magnetic_order": "none"}, "run_times": {"this_property": ["Our DFT code, r²SCAN single point with Bader charges (6 atoms, 972 k-points): 43 s on 4 vCPUs (AMD EPYC)."]}}